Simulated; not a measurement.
{"formula": "YHfGe", "space_group": "I4/mmm", "property": "electric field gradients and quadrupole couplings", "method": {"name": "r²SCAN", "program": "dft", "known_error": "In our tests on 74 crystals, none a known magnet or with a U, 83 quadrupole couplings lay typically 10% from the measured ones, but small ones can be far off, and in four salts with nearly degenerate d orbitals Fe's Mössbauer splittings were mostly 1.6 to 3 times too large."}, "notes": ["The gradients are for atoms at rest. Vzz is the tensor's principal value of largest size. A coupling is the size of eQVzz/h, for the isotope's tabulated quadrupole moment Q (Stone, IAEA, INDC(NDS)-0833, 2021).", "Spin–orbit coupling is left out, which can move the gradients at and beside Hf. In our tests it moved some heavy elements' by next to nothing, and Bi's in Bi₂Se₃ by over half.", "The gradients are those of the magnetic state, whose order, uneven filling of the orbitals or slight distortion can give a site a gradient or an asymmetry that the structure's symmetry forbids. Where it makes a site's atoms differ, the largest is given. An NQR line leaves out the hyperfine field of that order, which would split it.", "The remaining notes are on the crystal's structure and ground state.", "r²SCAN can give a metal moments that are too large, or that the real one lacks, and can choose the wrong order."], "caution": "Some of these results are doubtful; see the notes after them.", "values": {"sites": {"Y": {"Vzz_1e21_V_per_m2": -3.14, "asymmetry": 0.0}, "Hf": {"Vzz_1e21_V_per_m2": 4.78, "asymmetry": 0.38, "isotope": "177Hf", "quadrupole_coupling_size_MHz": 389, "highest_NQR_line_MHz": 82.2}, "Ge": {"Vzz_1e21_V_per_m2": -0.28, "asymmetry": 0.0, "Vzz_axis": "along c (towards a neighbouring Y)", "isotope": "73Ge", "quadrupole_coupling_size_MHz": 1.34, "highest_NQR_line_MHz": 0.223}}}, "structure": {"cell": {"a": 4.161, "c": 15.794}, "sites": [["Y", "4e", 0, 0, 0.1771], ["Hf", "4c", 0, 0.5, 0], ["Ge", "4e", 0, 0, 0.3736]], "relaxed_in": "r²SCAN", "starting_structure": "a guess, made by putting other elements into a structure that a learned potential had relaxed, and scaling its cell"}, "ground_state": {"method": "r²SCAN", "program": "dft", "energy_above_hull_meV_per_atom": 56, "magnetic_order": "ferromagnetic"}, "notes_on_the_results": {"notes": ["By Löwdin's projections, Ge's p orbital along the axis of Vzz holds 1.13 electrons, and the two across it 1.11 each on average. These counts move charge from anions to cations, so they compare only between sites with like neighbours, and to about 0.03 electron. In our tests an imbalance of under 0.2 electron followed the gradient poorly.", "At Y and Hf, a coarser mesh of k-points may change the gradient by up to a quarter, or by 0.04 × 10²¹ V/m² where it is small.", "The remaining notes are on the crystal's structure and ground state.", "Another structure of this formula, one built by analogy with a form of YTiGe, in space group P4/nmm, lies 22 meV per atom below the crystal."]}, "run_times": {"this_property": ["r²SCAN single point with electric field gradients, 2 runs (6 atoms, spin-polarised): 56 s (1,600 k-points) and 72 s (3,087 k-points) on 16 vCPUs (Intel Xeon).", "r²SCAN single point (6 atoms, 784 k-points, spin-polarised): 2.9 min on 4 vCPUs (Intel Xeon).", "Together these used 46 vCPU-minutes."]}}